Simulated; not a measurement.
{"property": "capture of carriers at a defect's level", "host": "silicon", "formula": "Si", "space_group": "Fd-3m", "defect": "Ag on a site of Si", "symbol": "Ag_Si", "level": "(+1/0)", "series": ["Capture at the levels of Ag_Si in silicon", "Capture at the (+1/0) level of Ag_Si in silicon, alone and with a neighbouring defect", "Capture at the (+1/0) level of defects on a site of Si in silicon", "Capture at the (+1/0) level of Ag on a group-IV site, in several hosts"], "method": "Every value is calculated by DFT, and not measured, in our plane-wave PAW DFT code. Each is under its method's name: the screened hybrid HSE06; DD-r²SCAN, which is r²SCAN with a share of 1/ε∞ = 0.089 of unscreened exact exchange; the middle-range hybrid HISS; or plain r²SCAN, whose gap is too narrow. The cell has 216 sites, on r²SCAN's lattice, with a shifted 2×2×2 k-mesh and smooth cutoffs centred on 330 eV (HSE06 and HISS) and 420 eV (DD-r²SCAN and r²SCAN). Each charge's start came from a search of many sites, shapes and spins in r²SCAN and HSE06, on an earlier build. HSE06 relaxed those starts. To find two states that a downhill path joins, one charge's structure is then given the other charge and relaxed. Each method relaxed both states at those spins, and followed each along the line through the minima, with closed shells kept unpolarised. Lower electronic states were searched for at both minima's structures, and not at the other points. The points take a looser SCF tolerance than the default, which moved a test's energy by under 0.2 meV. Where the carrier leaves its orbital on the defect, the difference of the two curves is extended as a straight line. Levels have Kumagai and Oba's correction (Phys. Rev. B 89, 195205), and count from that method's own band edges. Cross-sections follow Alkauskas, Yan and Van de Walle (Phys. Rev. B 90, 075202), on each method's anharmonic curves. All take HSE06's electron–phonon coupling with the bands within 26 meV of the edge, uncorrected for the cell's charge, and a point charge's Sommerfeld factor at HSE06's harmonic mean mass. That analysis is by our own code. There is no spin–orbit coupling, dispersion term, vibrational entropy or narrowing of the gap by vibrations.", "lab_check": {"result": "This kind missed most of the marks that were set before it was compared with measurements. Only its levels passed. The figures are HSE06's, mostly for Si, Ge and GaN, and no gate oxide or silicon nitride was checked.", "levels": "Passed in HSE06 and DD-r²SCAN, and missed in the other two. 55 of 57 were found, and missed by 0.13 eV on average (10% of the gap), and by up to 0.67. DD-r²SCAN's missed by 0.13, HISS's by 0.18 and r²SCAN's by 0.28. Differences within a host missed by 0.14 eV, which is 90% of their mean size, though those over 0.2 eV had the right sign in 93% of pairs. The only three in oxides (Ga₂O₃ and ZnO) were all about 0.4 eV too shallow (34 to 71% of their depth). HSE06's gaps of GaN and AlN are 8% too narrow, and the other hybrids' 5 to 16% too wide. Oxides' gaps may be further off.", "relaxation_energies": "Missed. 20 were too large by 0.17 eV on average (53% of the measured mean), as an offset and not a factor, and the other hybrids' were larger still. In GaN about 0.07 eV of that comes from how the measured ones are defined. Changes within a host were good to 28%, and those over 0.1 eV had the right sign in 96% of pairs. Ten phonon energies were 37% too low, largely as they leave out the ions beyond the cell.", "light": "Missed. All 16 energies were too low, by 0.45 eV on average (17%; DD-r²SCAN's missed by 12% and HISS's by 11%) and by up to 1.3 in ZnO, though changes over 0.2 eV within a host all had the right sign. Ten widths in GaN were within 11% on average, but their order was unreliable.", "cross_sections": "Missed badly. 30 of 44 got a value. The 16 that release under three times their relaxation energy were off by a median factor of 10, and by up to 10⁵. The other 14 were off by a median factor of about 6,000, and by up to 10¹⁰ or more, nearly all too low, as were all 7 at attractive centres.", "barriers": "Missed. The cross-sections' own had a value for only 11, which missed by 0.02 eV on average, or as much as their size. Of the 16 classical barriers on the curves, 8 were under 0.1 eV, and the rest were 0.12 to 2.3 eV. So a high barrier or a small cross-section here doesn't show that the real capture is slow."}, "known_error": "A random sample, of 69 levels of 25 defects, was repeated in HSE06 in a cell about twice as large, at one k-point. In gaps over 2 eV the levels moved by 0.3% of the gap on average, the relaxation energies by 1.5% of their mean and the barriers by 5% of theirs. In narrower gaps those were 1.3%, 7% and 27%, the last mostly in a few cases. Cross-sections typically moved under twofold, but at worst by over 10⁵ (in Ge). By the later, fuller set of those repeats, about one in nine distances between the minima, and one in seven Huang–Rhys factors, moved by 10% or more. Searching 26 crossings in all coordinates changed their barriers by about 20% of their mean, and lowered 5 by over 0.1 eV. In a small cell, VASP's HSE06 repeated 172 sums of the two relaxation energies to 0.3% of their mean in the wider gaps, and to 0.5% in the narrower. In one more it ended in another electronic state, and was 55% higher. A barrier that rests on an extended curve is rough. Searching 61 defects again, with three times the random moves, found a lower state at 7 of their 183 stable charges (4%).", "definitions": "Q is the mass-weighted distance along the straight line from the higher charge's minimum (x = 0) to the lower's (x = 1). A charge's relaxation energy is its energy at the other's structure above its own minimum. Its phonon energy is from the cell's curvature along Q about that minimum, and its Huang–Rhys factor counts the phonons in its relaxation. A barrier on the curves is the least classical energy at which the two states meet, with the carrier at its band's edge. Tunnelling or a crossing off the line can make a real activation energy far lower, and a repulsive centre's field adds to it. Marcus's is (released − λ)²/4λ, for the mean relaxation energy λ, where the two are within twofold. A capture is inverted if it releases more than the final charge's relaxation energy. Light's energies are vertical ones, between the level and that band's edge. They're given where they lie in the gap and both charges keep the carrier on the defect, and don't show that it glows. A width is at half height, for a Gaussian. It takes one vibration along the line for all those in the cell, and so is narrower than they would give wherever soft and stiff ones both take part. A cross-section is for direct capture by many phonons alone, into one final structure, and is the coefficient over √(3kT/m), with the density-of-states mass. It leaves out capture through excited or hydrogen-like states, other vibrations, Auger capture and light, so a real one can be far larger. The carrier is taken to be in its band, though many oxides trap holes by themselves. A host's atom between the sites, with an empty site beside it, has sometimes just swung aside by about 1 Å, with its bonds whole. A small v is a vacancy.", "notes_with_values_in_HSE06_unless_they_name_another_method": ["Some of these results are doubtful; see the notes after them."], "band_gap_eV": {"HSE06": 1.14, "DD-r²SCAN": 1.15, "HISS": 1.42, "r²SCAN": 0.77}, "level_above_valence_band_eV": {"HSE06": 0.28, "DD-r²SCAN": 0.26, "HISS": 0.38, "r²SCAN": 0.15}, "distance_between_the_minima_u½Å": {"HSE06": 1.65, "DD-r²SCAN": 1.54, "HISS": 1.75, "r²SCAN": 0.96}, "longest_move_of_an_atom_Å": {"HSE06": 0.1, "DD-r²SCAN": 0.09, "HISS": 0.11, "r²SCAN": 0.06}, "states": [{"charge": 1, "net_spin_μB": 2, "structure_in_HSE06": "One Ag lies on a 4-fold site of Si, with 4 Si at 2.49 to 2.55 Å.", "relaxation_energy_eV": {"HSE06": 0.08, "DD-r²SCAN": 0.07, "HISS": 0.11, "r²SCAN": 0.03}, "phonon_energy_meV": {"HSE06": 17, "DD-r²SCAN": 17, "HISS": 18, "r²SCAN": 19}, "Huang_Rhys_factor": {"HSE06": 4.8, "DD-r²SCAN": 3.9, "HISS": 6.3, "r²SCAN": 1.7}}, {"charge": 0, "net_spin_μB": 1, "structure_in_HSE06": "One Ag lies on a 4-fold site of Si, with 4 Si at 2.47 to 2.50 Å.", "relaxation_energy_eV": {"HSE06": 0.09, "DD-r²SCAN": 0.08, "HISS": 0.11, "r²SCAN": 0.03}, "phonon_energy_meV": {"HSE06": 17, "DD-r²SCAN": 17, "HISS": 17, "r²SCAN": 18}, "Huang_Rhys_factor": {"HSE06": 5.5, "DD-r²SCAN": 4.9, "HISS": 6.3, "r²SCAN": 1.9}}], "electron_capture": {"reaction": "Ag_Si(+1) + e⁻ → Ag_Si(0)", "centre": "attractive", "energy_released_eV": {"HSE06": 0.86, "DD-r²SCAN": 0.89, "HISS": 1.04, "r²SCAN": 0.63}, "barrier_rests_on_an_extended_curve_in": "HSE06, DD-r²SCAN, HISS and r²SCAN", "barrier_on_the_curves_eV": {"HSE06": 1.62, "DD-r²SCAN": 1.95, "HISS": 2.33, "r²SCAN": "over 2.5"}, "Marcus's_barrier_eV": {"HSE06": 1.7, "DD-r²SCAN": 2.22, "HISS": 1.95, "r²SCAN": "over 2.5"}, "emitted_light_eV": {"HSE06": 0.76, "DD-r²SCAN": 0.81, "HISS": 0.93, "r²SCAN": 0.59}, "its_width_at_0_K_eV": {"HSE06": 0.09, "DD-r²SCAN": 0.09, "HISS": 0.1, "r²SCAN": 0.05}, "absorbed_light_that_frees_the_carrier_eV": {"HSE06": 0.94, "DD-r²SCAN": 0.96, "HISS": 1.15, "r²SCAN": 0.66}, "doubts_on_the_cross_section": "In HSE06 the capture releases over three times its relaxation energy, where one vibration gives far too little, and other routes usually take over. An attractive centre often captures much faster through its hydrogen-like states.", "direct_multiphonon_cross_section_at_300_K_cm²": {"HSE06": "under 1e-24", "DD-r²SCAN": "under 1e-24", "HISS": "under 1e-24", "r²SCAN": "under 1e-24"}, "in_HSE06": {"coupling_eV_per_u½Å": 0.0079, "coupling_taken_at": "Ag_Si(+1)", "Sommerfeld_factor_at_300_K": 7.4}}, "hole_capture": {"reaction": "Ag_Si(0) + h⁺ → Ag_Si(+1)", "centre": "neutral", "energy_released_eV": {"HSE06": 0.28, "DD-r²SCAN": 0.26, "HISS": 0.38, "r²SCAN": 0.15}, "barrier_rests_on_an_extended_curve_in": "HSE06, DD-r²SCAN, HISS and r²SCAN", "barrier_on_the_curves_eV": {"HSE06": "0.1 to 0.3, by where the extension begins", "DD-r²SCAN": "0.2 to 0.3, by where the extension begins", "HISS": 0.17, "r²SCAN": "0.1 to 0.2, by where the extension begins"}, "Marcus's_barrier_eV": {"HSE06": 0.11, "DD-r²SCAN": 0.11, "HISS": 0.17, "r²SCAN": 0.09}, "emitted_light_eV": {"HSE06": 0.2, "DD-r²SCAN": 0.19, "HISS": 0.27, "r²SCAN": 0.11}, "its_width_at_0_K_eV": {"DD-r²SCAN": 0.05, "HISS": 0.1}, "absorbed_light_that_frees_the_carrier_eV": {"HSE06": 0.37, "DD-r²SCAN": 0.34, "HISS": 0.49, "r²SCAN": 0.18}, "direct_multiphonon_cross_section_at_300_K_cm²": {"HISS": 1.1e-16}, "in_HSE06": {"coupling_eV_per_u½Å": 0.014, "coupling_taken_at": "Ag_Si(+1)", "Sommerfeld_factor_at_300_K": 1.0}}, "agreement_between_methods": {"the_level_lies": {"in the gap's lower half": "HSE06, DD-r²SCAN, HISS and r²SCAN"}, "the_electron's_capture_is": {"inverted": "HSE06, DD-r²SCAN, HISS and r²SCAN"}, "the_hole's_capture_is": {"inverted": "HSE06, DD-r²SCAN, HISS and r²SCAN"}, "range_of_λ_among_the_hybrids_as_percent_of_its_mean": 39}, "atoms_in_HSE06": {"orbital_that_takes_the_carrier": "By Löwdin's projections at x = 0.5 and one k-point, which can make like atoms differ, it has 35% on Si4 (mostly p), 7% on Ag1 (mostly d) and 7% on Si2 (mostly p), and 10% on the half of the atoms that is furthest from the defect.", "bonds_and_near_distances_that_change_most_Å_from_+1_to_0": ["Si4–Ag1 2.546 → 2.500", "Si10–Si7 2.385 → 2.359", "Si9–Si12 2.384 → 2.358", "Si11–Si8 2.384 → 2.358", "Si2–Si5 2.361 → 2.338", "Si6–Si3 2.359 → 2.337"], "columns": "atom | place at x = 0, in Å from the defect's middle | move to x = 1, in Å | moments at x = 0 and 1, in μB", "nearest_atoms": ["Ag1 | 0.00 0.00 0.00 | 0.06 -0.06 -0.06 | 0.33 0.17", "Si1 | -1.38 -1.55 1.37 | 0.01 0.08 0.00 | 0.25 0.21", "Si2 | -1.37 1.37 -1.56 | 0.00 0.00 0.08 | 0.25 0.21", "Si3 | 1.55 1.38 1.37 | -0.08 0.00 0.00 | 0.26 0.21", "Si4 | 1.47 -1.47 -1.48 | 0.03 -0.03 -0.03 | 0.02 -0.25", "Si5 | -2.66 2.66 -0.06 | -0.02 0.02 0.00 | 0.02 -0.01", "Si6 | 0.05 2.67 2.66 | 0.00 0.02 0.02 | 0.02 -0.01", "Si7 | 2.77 -2.77 -0.01 | 0.03 -0.03 -0.04 | 0.01 -0.02", "Si8 | 2.77 -0.01 -2.77 | 0.02 -0.04 -0.02 | 0.01 -0.02", "Si9 | 0.01 -2.77 -2.77 | 0.04 -0.02 -0.02 | 0.01 -0.02", "Si10 | 4.13 -4.13 -1.42 | 0.02 -0.02 0.00 | 0.00 -0.03", "Si11 | 4.13 -1.41 -4.13 | 0.02 0.00 -0.02 | 0.00 -0.03", "Si12 | 1.41 -4.13 -4.13 | 0.00 -0.02 -0.02 | 0.00 -0.03"]}, "curves_in_HSE06": {"columns": "x | Q in u½Å | the cell's energy in eV above its own minimum, of Ag_Si(+1) | of Ag_Si(0). Brackets mark a point that the curve leaves out, as one charge's electrons are changing their state there or before it, and a dash one that wasn't obtained.", "points": ["-5.23 | -8.63 | 2.585 | –", "-3.82 | -6.30 | 1.394 | –", "-2.51 | -4.14 | 0.602 | –", "-1.23 | -2.03 | 0.144 | (0.368)", "0.00 | 0.00 | 0.000 | 0.093", "0.25 | 0.41 | 0.006 | 0.052", "0.50 | 0.82 | 0.023 | 0.023", "0.75 | 1.24 | 0.052 | 0.006", "1.00 | 1.65 | (0.082) | 0.000", "2.22 | 3.66 | (0.224) | 0.140", "3.53 | 5.82 | (0.674) | (0.432)", "5.93 | 9.77 | (2.252) | (1.768)", "6.85 | 11.29 | – | (2.600)"]}, "host_crystal": {"primitive_cell_Å": ["0.0000 2.7221 -2.7221", "-2.7221 -2.7221 0.0000", "0.0000 2.7221 2.7221"], "supercell_matrix": [[-3, -6, -3], [-3, 0, 3], [-3, 0, -3]], "nearest_image_Å": 16.3, "means_over_directions_in_HSE06": {"optical_permittivity": 11.22, "static_permittivity": 11.2}, "masses_of_one_band_and_valley_in_HSE06": {"electron": {"density_of_states": 0.32, "harmonic_mean": 0.26}, "hole": {"density_of_states": 0.57, "harmonic_mean": 0.22}}}, "notes_on_the_results": {"notes_with_values_in_HSE06_unless_they_name_another_method": ["Ag_Si(+1) has parallel spins that are shared among several atoms, which a hybrid's single determinant may favour too much.", "In the search for starts Ag_Si(+1) had another spin within 0.1 eV, so its spin is undecided.", "The search's lowest Ag_Si(0) in HSE06 had three unpaired electrons. A distorted one with a single unpaired electron was chosen by hand instead, as the likelier real state.", "In HSE06 and r²SCAN the range of the hole's barrier includes an extension from a point at which two orbitals seem to mix, which tends to be too high.", "In HSE06 and r²SCAN the curves leave out one or more points at or between the minima, from where the energy or slope breaks from their trend, so barriers beyond that are less sure."]}, "run_times": ["HSE06 relaxation and search for lower electronic states in our DFT code, 3 runs (216 atoms): 53 to 75 s each on one H200.", "HSE06 in our DFT code: both charges' relaxations, the points of both curves, and the searches for lower electronic states (216 atoms): 486 s on one H200.", "HSE06 relaxation of the perfect supercell, and band edges in the primitive cell, in our DFT code (216 atoms): 14 s on one H100.", "HSE06 electron–phonon couplings with the band edges in our DFT code (216 atoms): 292 s on one H200.", "DD-r²SCAN in our DFT code: both charges' relaxations, the points of both curves, and the searches for lower electronic states (216 atoms): 904 s on one H200.", "DD-r²SCAN relaxation of the perfect supercell, and band edges in the primitive cell, in our DFT code (216 atoms): 18 s on one H100.", "HISS in our DFT code: both charges' relaxations, the points of both curves, and the searches for lower electronic states (216 atoms): 568 s on one H200.", "HISS relaxation of the perfect supercell, and band edges in the primitive cell, in our DFT code (216 atoms): 37 s on one H200.", "r²SCAN in our DFT code: both charges' relaxations, the points of both curves, and the searches for lower electronic states (216 atoms): 4,423 s on 32 vCPUs (AMD EPYC).", "r²SCAN relaxation of the perfect supercell, and band edges in the primitive cell, in our DFT code (216 atoms): 38 s on 32 vCPUs (AMD EPYC)."]}